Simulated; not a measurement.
{"material": "amorphous Al₄₀Si₄₀Ca₂₀ oxide", "nominal_atomic_percent": {"Al": 15.38, "Ca": 7.69, "O": 61.54, "Si": 15.38}, "how_its_cells_were_made": "The learned potential PET-MAD-S 1.6 cooled 6 melts of about 104 atoms (starting temperature 4000 to 4400 K) at 89 to 96 K/ps, with its pressure corrected to DFT's, to 45% of their starting temperature, and then to 300 K in a few ps. VASP, in r²SCAN+rVV10 without spin, then relaxed each glass's atoms and volume at 0 K. Springs kept the hot anions from pairing. So fast a quench leaves more disorder than a real glass has, and the composition may really crystallise or unmix.", "cell": "Number 6 of 6. One cell's values scatter about the glass's.", "atoms_in_the_cell": {"Al": 16, "Ca": 8, "O": 64, "Si": 16}, "structure": {"method": "A learned potential's quench, last relaxed in r²SCAN+rVV10 by our DFT code.", "cubic_cell_side_angstrom": 10.973, "positions_angstrom": {"Al": [[2.41, 5.29, 8.48], [2.19, 6.68, 10.93], [7.97, 10.54, 1.89], [4.26, 8.79, 1.3], [5.1, 5.6, 9.78], [3.29, 8.89, 9.35], [0.46, 3.32, 1.34], [2.03, 6.45, 5.66], [7.5, 7.12, 5.37], [4.33, 3.25, 3.54], [10.47, 0.47, 0.37], [1.11, 8.98, 7.25], [8.35, 3.48, 6.04], [3.21, 3.4, 6.52], [10.66, 9.59, 3.16], [8.48, 10.31, 9.7]], "Ca": [[6.4, 5.62, 1.68], [9.89, 1.59, 3.54], [8.98, 7.48, 8.39], [8.35, 2.45, 10.46], [5.54, 0.41, 10.16], [0.7, 6.67, 2.76], [4.6, 8.82, 6.32], [10.67, 1.68, 7.65]], "O": [[1.37, 9.22, 3.23], [1.39, 10.7, 7.14], [9.9, 8.01, 3.13], [5.48, 9.32, 0.12], [9.72, 0.66, 9.72], [6.74, 0.66, 5.87], [4.96, 4.46, 0.12], [9.89, 9.02, 9.79], [4.65, 4.96, 3.15], [10.23, 2.07, 1.06], [2.56, 5.96, 1.56], [7.45, 0.59, 3.18], [10.38, 3.51, 9.07], [5.59, 2.3, 4.19], [0.86, 3.01, 3.01], [8.26, 2.33, 7.38], [7.95, 8.84, 5.68], [2.34, 7.84, 6.69], [3.48, 9.83, 4.84], [10.64, 4.94, 1.35], [9.99, 10.32, 4.6], [3.27, 1.68, 6.95], [7.17, 0.31, 8.6], [3.57, 10.51, 8.63], [2.9, 3.08, 4.67], [9.06, 10.9, 6.93], [2.74, 6.53, 4.06], [0.66, 7.61, 0.35], [8.08, 4.33, 0.73], [9.52, 5.83, 10.04], [0.34, 6.27, 5.17], [5.89, 5.26, 8.29], [6.24, 2.18, 0.3], [10.71, 5.91, 7.77], [0.82, 10.32, 0.13], [7.6, 6.7, 3.67], [4.63, 4.33, 6.2], [4.67, 7.35, 2.23], [2.24, 5.05, 6.74], [9.94, 4.14, 5.99], [8.19, 2.46, 4.65], [3.66, 10.1, 2.21], [9.83, 10.62, 1.95], [8.87, 6.54, 6.27], [4.08, 2.69, 1.93], [3.9, 2.04, 10.39], [2.05, 0.75, 3.54], [1.71, 1.4, 9.03], [0.51, 1.94, 5.37], [1.65, 3.19, 0.09], [2.89, 3.64, 8.65], [8.6, 6.75, 1.3], [10.42, 8.74, 6.78], [5.89, 6.83, 6.11], [7.43, 8.81, 9.33], [1.16, 5.54, 9.73], [7.16, 4.67, 6.01], [3.14, 8.27, 0.02], [1.47, 8.69, 9.04], [3.44, 6.22, 9.54], [7.52, 8.92, 2.27], [6.1, 6.82, 10.56], [4.88, 8.35, 8.73], [7.77, 10.92, 0.23]], "Si": [[7.69, 0.82, 7.18], [6.02, 8.3, 9.93], [0.43, 8.93, 10.4], [8.41, 7.66, 2.64], [2.47, 2.6, 9.85], [2.7, 10.2, 3.51], [1.59, 2.16, 4.22], [6.9, 1.47, 4.41], [2.56, 0.57, 7.85], [5.83, 5.25, 6.68], [10.67, 5.04, 9.18], [10.22, 5.68, 6.2], [4.83, 2.89, 0.54], [3.66, 6.19, 2.77], [9.23, 5.41, 0.65], [9.35, 9.63, 5.91]]}}, "density": {"method": "The volume that VASP's r²SCAN+rVV10 gave after the learned potential's quench.", "known_error": "It was 4% from the measured density (root mean square) in 45 oxide glasses and dense films.", "g_per_cm3": 2.8}, "thermal_conductivity": {"method": "Calculated by the harmonic theory of Allen and Feldman, in r²SCAN+rVV10 without spin, by our plane-wave PAW DFT code. That relaxed the cell's atoms again at its volume, to 0.003 eV/Å, and found its force constants by perturbation theory, at 500 eV and Γ. They were interpolated to 4×4×4 wavevectors, with the long-ranged forces of the Born charges. A mode's diffusivity sums its couplings to the others by the heat flux, and we gave that sum's delta function a Gaussian's standard deviation of 1.3 meV, which is four spacings of the lower half of the modes. The modes have Bose–Einstein statistics, and the structure is frozen at every temperature. Anharmonicity, the long free paths of sound waves, any electrons' heat and a film's interfaces are left out.", "known_error": "It usually reads low, and it failed its check on films. For about 55 bulk oxide glasses at room temperature, it gave a median 0.8 of the measured value, and 0.65 to 1.1 for eight in ten. About a quarter of those were measured as diffusivities, which we multiplied by our own heat capacities. For 19 oxide and nitride films the median was 0.8 too, but that range was 0.5 to 1.6, and it predicted the changes between one laboratory's films no better than assuming none. In–Zn and In–Ga–Zn oxides read 0.45 to 0.75, and no oxide of Hf or Zr could be checked. Other temperatures are nearly unchecked, and the cold values can be much lower still, as Si₃N₄'s was at 100 K.", "at_300_k_w_per_m_k": 1.02, "along_x_y_and_z_at_300_k_w_per_m_k": [0.948, 1.07, 1.05], "by_temperature_w_per_m_k": {"100 K": 0.494, "150 K": 0.701, "200 K": 0.845, "250 K": 0.947, "300 K": 1.02, "400 K": 1.12, "500 K": 1.18, "600 K": 1.22}}, "dielectric_response": {"method": "Perturbation theory in r²SCAN+rVV10 by our DFT code, on a shifted 2×2×2 mesh, with the ions' part from the harmonic modes at Γ. One soft mode can dominate that part in a cell.", "known_error": "These weren't themselves checked against measurements. In 356 oxide cells both constants were a median 2% above those of a method in VASP, whose static constant erred by about 25% against measured oxides. That one was 1.6 to 1.8 times too high for five of nine films with much La or Zr, and only 0.4 to 0.6 of the four highest measured constants, those of Nb₂O₅, SrTa₂O₆, LaLuO₃ and a bismuth borate.", "electronic_dielectric_constant": 2.6, "static_dielectric_constant": 7.32, "mean_born_charges_e": {"Al": 2.72, "Ca": 2.38, "O": -1.75, "Si": 3.09}}, "run_times": ["r²SCAN+rVV10 relaxation, perturbation theory with a field and Allen–Feldman sums in our DFT code (104 atoms): 422 s on 16 vCPUs (AMD EPYC)."]}